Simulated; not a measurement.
{"material": "amorphous SiO₂/largely crystalline HfO₂ with an oxide layer of 75% Nb and 25% Ba", "family": "dipole layers between amorphous silica and largely crystalline hafnia", "design": {"dopant": "Nb", "codopant": "Ba", "share": 25}, "added_cations_1e14_per_cm2": {"Ba": 1.81, "Nb": 5.44}, "method": "Learned potentials made this structure. NEP89 quenched the two films, and PET-MAD relaxed them, and then, with every mass set to 25 u, melted the middle of the stack at 5000 K, held it at 3200 K for 4.5 ps, cooled it to 1400 K in 9 ps and then to 100 K, and relaxed it. r²SCAN at 500 eV (PAW, Γ point, dipole correction) then relaxed it for up to 12 steps, towards 0.12 eV/Å. Atoms tagged 0 stayed where the potentials put them, and those tagged 2 moved as one body. The undoped stacks' and crystalline oxides' values were calculated beforehand in the DFT code, with the same PAW files. A threshold shift is the vacuum step of a blank, which is the same stack with a layer of HfO₂, less this stack's.", "check_against_measurements": "This method missed its check: for six elements, differences between mean shifts were 0.32 V off, where 0.25 was allowed and predicting no change gives 0.44. That supports a large change's direction, and not its size. The other quantities are unchecked. No measured shift was compared for Ba. No measured shift was compared for Nb.", "limits": "There is no silicon channel, gate metal or fixed charge, and the layer was put at the interface by hand. The potentials have no explicit long-range electrostatics. PET-MAD's energies favour large dipoles more than r²SCAN's do, so it probably exaggerates differences between layers. The slab's free faces can set its gap. The melt's height is fixed by an assumed volume for each oxide, which the added thickness mostly repeats.", "note": "This is one small glass. Its step scatters from glass to glass by 0.6 to 1.2 V, depending on the layer, so only the mean of many is a prediction. A state's shares are as the DFT code divides it among the atoms, and another division would give other shares.", "zero_of_the_shifts": "The blank only adds HfO₂ to HfO₂, which should shift nothing, yet its vacuum step lies 0.26 ± 0.05 V from that of the stack with no layer, for an unknown cause. So the zero of these shifts is unsure by about that much, and those from the blank were mostly more negative than the measured ones.", "threshold_shift_of_all_cells_V": {"mean": -0.672, "standard_error": 0.066, "cells": 127, "mean_from_the_stack_with_no_layer": -0.406}, "r2SCAN": {"vacuum_step_hafnia_less_silica_eV": -0.21, "slab_gap_eV": 2.862, "highest_filled_state_shares": {"O": 0.95, "Si": 0.0, "Hf": 0.04, "Nb": 0.0, "Ba": 0.0}, "lowest_empty_state_shares": {"O": 0.31, "Si": 0.01, "Hf": 0.01, "Nb": 0.67, "Ba": 0.0}, "threshold_shift_V": -1.205, "largest_force_left_eV_per_angstrom": 0.078, "dopants": {"Ba": {"effective_coordination_number": 5.63, "oxygen_bond_angstrom": 2.736, "share_of_its_oxygens_on_Si": 0.69, "share_of_its_oxygens_on_Hf": 0.23}, "Nb": {"effective_coordination_number": 4.59, "oxygen_bond_angstrom": 1.915, "share_of_its_oxygens_on_Si": 0.54, "share_of_its_oxygens_on_Hf": 0.21}}, "Si_O_Si_bridges": 39, "oxygens_on_one_Si": 18, "O_O_bonds": 0}, "structure_from_the_learned_potentials": {"cell_angstrom": [10.5, 10.5, 30.0], "elements": "O O O O O Si Si O Si Si Si O Si Si O O O Si O Si Si O O Si Si Si O O O O O Si O O O O O O O O Si O O O Si O O O O O O O O Si O O O Si Si O Si Si Si O Si O Si O O O O O Hf O O O Hf O Hf O O O O O O O Hf O O O Hf Hf O O O O Hf O O O O O O Hf Hf O Hf O Hf O O Hf O O Hf Hf O O Hf O Hf O Hf O Hf O Hf O O Hf O Hf O O Hf O O O O O O O Hf Hf O Nb O Nb O O Ba Nb O O Ba O O Nb O O O Nb O Nb O O O O O", "tags": "1010110000001111001011010011000100110011101000010101110010110100101101102112222212121122122122212121111111122221112221122112111222121212212112111111111111111111111111111", "positions_angstrom": [[1.237, 9.178, 11.691], [6.463, 9.793, 5.443], [9.114, 7.342, 18.695], [7.145, 3.904, 5.824], [8.019, 5.922, 13.541], [9.379, 0.843, 9.2], [5.062, 9.721, 6.281], [4.737, 3.018, 6.367], [2.286, 0.317, 6.361], [1.471, 7.931, 7.63], [6.609, 5.971, 8.716], [3.157, 4.156, 8.097], [2.219, 5.548, 11.991], [7.942, 7.686, 17.534], [1.323, 8.232, 9.228], [7.222, 0.572, 15.026], [5.326, 6.929, 8.342], [5.747, 4.28, 6.559], [2.585, 7.059, 12.446], [3.699, 2.698, 7.557], [1.171, 9.575, 10.131], [2.371, 2.732, 10.137], [3.79, 0.089, 5.725], [5.837, 1.258, 15.616], [8.681, 3.822, 6.392], [6.807, 9.943, 8.711], [10.162, 10.166, 9.962], [6.12, 8.186, 12.452], [4.597, 8.189, 6.172], [6.177, 4.528, 8.11], [0.676, 4.201, 8.736], [3.341, 1.456, 9.883], [8.748, 3.639, 8.012], [8.982, 10.395, 5.504], [0.668, 5.137, 12.23], [6.699, 6.339, 10.328], [1.889, 9.407, 7.073], [8.011, 6.479, 7.996], [9.693, 2.234, 9.943], [7.705, 0.737, 9.248], [2.154, 4.168, 9.378], [4.516, 2.015, 8.776], [5.518, 7.871, 15.013], [9.978, 0.842, 7.72], [9.97, 1.032, 6.104], [5.452, 10.163, 7.82], [8.366, 7.775, 5.681], [3.142, 4.464, 12.778], [2.732, 6.909, 7.378], [10.097, 7.101, 14.031], [0.962, 0.732, 5.497], [2.359, 0.155, 9.714], [4.328, 1.151, 11.101], [2.249, 8.608, 12.824], [9.45, 2.54, 5.745], [2.49, 1.681, 7.234], [8.51, 7.748, 11.732], [7.912, 9.303, 6.022], [6.959, 7.804, 11.12], [6.674, 8.981, 10.001], [9.066, 6.73, 6.736], [8.643, 7.461, 13.349], [4.341, 6.862, 7.032], [4.889, 5.607, 6.127], [4.18, 0.576, 12.623], [9.337, 5.275, 6.054], [9.684, 3.798, 9.352], [5.776, 0.335, 12.85], [0.046, 7.358, 7.066], [2.496, 5.373, 10.388], [8.946, 4.586, 10.505], [7.828, 9.237, 7.656], [9.669, 9.294, 23.017], [5.18, 4.944, 14.392], [3.361, 1.736, 13.408], [0.282, 0.544, 22.737], [7.0, 7.544, 24.108], [5.849, 2.294, 24.547], [4.41, 2.292, 23.027], [3.041, 9.286, 24.489], [9.434, 9.234, 20.712], [0.597, 5.795, 24.553], [2.119, 6.237, 15.725], [5.85, 5.798, 24.547], [0.489, 8.772, 16.88], [9.415, 2.215, 20.845], [7.001, 4.045, 24.113], [3.04, 5.789, 24.501], [4.139, 9.329, 20.932], [0.282, 4.043, 22.74], [9.666, 2.295, 23.02], [2.72, 7.519, 20.432], [3.004, 0.543, 22.542], [5.529, 4.042, 22.731], [3.041, 2.285, 24.506], [1.235, 7.519, 19.003], [9.668, 5.795, 23.016], [4.151, 2.276, 20.857], [0.597, 2.292, 24.557], [9.459, 4.035, 19.041], [6.627, 4.068, 18.838], [6.625, 0.41, 18.948], [7.682, 6.489, 16.434], [5.494, 2.247, 19.027], [0.14, 5.791, 19.172], [5.468, 2.475, 14.572], [0.288, 9.348, 19.059], [5.531, 7.541, 22.722], [4.412, 5.79, 23.026], [3.007, 7.53, 22.541], [8.288, 2.298, 24.485], [7.984, 7.522, 20.482], [0.032, 5.83, 16.994], [4.148, 5.742, 20.864], [1.749, 7.54, 24.126], [1.748, 4.039, 24.133], [8.257, 4.044, 22.528], [4.143, 0.476, 18.934], [5.332, 5.695, 19.132], [8.257, 0.548, 22.528], [6.998, 0.545, 24.11], [9.406, 5.898, 20.868], [2.768, 0.594, 20.377], [8.288, 9.295, 24.478], [2.828, 4.025, 20.405], [1.609, 2.387, 20.47], [8.042, 0.514, 20.371], [3.005, 4.032, 22.549], [0.598, 9.292, 24.554], [4.414, 9.291, 23.019], [5.743, 1.959, 17.036], [1.75, 0.54, 24.128], [6.666, 7.633, 18.628], [0.285, 7.545, 22.732], [7.971, 4.027, 20.387], [5.849, 9.294, 24.54], [8.289, 5.798, 24.48], [1.659, 9.336, 20.597], [8.259, 7.542, 22.525], [6.909, 2.272, 20.567], [6.847, 5.85, 20.572], [5.527, 0.544, 22.725], [0.113, 2.261, 19.091], [5.369, 9.33, 19.333], [1.65, 8.707, 14.322], [6.256, 9.453, 14.115], [8.817, 3.149, 12.998], [1.045, 4.259, 16.533], [5.04, 5.864, 17.052], [4.15, 3.987, 18.92], [7.097, 2.852, 11.187], [9.607, 4.713, 13.259], [6.85, 9.202, 20.744], [9.39, 0.599, 18.794], [9.534, 0.37, 15.91], [2.734, 3.586, 15.674], [4.959, 10.386, 15.324], [5.964, 6.172, 15.573], [0.193, 2.65, 16.95], [8.1, 8.775, 14.136], [0.006, 4.305, 14.816], [0.826, 7.46, 15.587], [4.175, 7.577, 19.045], [3.869, 3.462, 14.239], [8.156, 9.112, 16.959], [1.491, 4.239, 18.478], [1.625, 5.686, 20.614], [3.528, 9.605, 12.743], [1.367, 0.542, 18.784]]}, "structure_after_r2SCAN": {"cell_angstrom": [10.5, 10.5, 30.0], "elements": "O O O O O Si Si O Si Si Si O Si Si O O O Si O Si Si O O Si Si Si O O O O O Si O O O O O O O O Si O O O Si O O O O O O O O Si O O O Si Si O Si Si Si O Si O Si O O O O O Hf O O O Hf O Hf O O O O O O O Hf O O O Hf Hf O O O O Hf O O O O O O Hf Hf O Hf O Hf O O Hf O O Hf Hf O O Hf O Hf O Hf O Hf O Hf O O Hf O Hf O O Hf O O O O O O O Hf Hf O Nb O Nb O O Ba Nb O O Ba O O Nb O O O Nb O Nb O O O O O", "tags": "1010110000001111001011010011000100110011101000010101110010110100101101102112222212121122122122212121111111122221112221122112111222121212212112111111111111111111111111111", "positions_angstrom": [[1.322, 9.146, 11.658], [6.463, 9.793, 5.443], [9.473, 7.174, 18.327], [7.145, 3.904, 5.824], [8.228, 5.831, 13.308], [9.39, 0.825, 9.203], [5.062, 9.721, 6.281], [4.737, 3.018, 6.367], [2.286, 0.317, 6.361], [1.471, 7.931, 7.63], [6.609, 5.971, 8.716], [3.157, 4.156, 8.097], [2.431, 5.479, 11.863], [8.292, 7.506, 17.179], [1.322, 8.232, 9.217], [7.558, 0.476, 14.696], [5.326, 6.929, 8.342], [5.747, 4.28, 6.559], [2.728, 6.988, 12.35], [3.699, 2.698, 7.557], [1.196, 9.573, 10.118], [2.392, 2.737, 10.145], [3.79, 0.089, 5.725], [6.195, 1.218, 15.251], [8.681, 3.822, 6.392], [6.807, 9.943, 8.711], [10.181, 10.164, 9.98], [6.31, 8.031, 12.396], [4.597, 8.189, 6.172], [6.177, 4.528, 8.11], [0.676, 4.201, 8.736], [3.357, 1.454, 9.884], [8.748, 3.639, 8.012], [8.982, 10.395, 5.504], [0.924, 4.931, 11.99], [6.748, 6.274, 10.305], [1.889, 9.407, 7.073], [8.011, 6.479, 7.996], [9.703, 2.216, 9.933], [7.718, 0.714, 9.263], [2.167, 4.166, 9.366], [4.516, 2.015, 8.776], [5.877, 7.796, 14.959], [9.978, 0.842, 7.72], [9.97, 1.032, 6.104], [5.452, 10.163, 7.82], [8.366, 7.775, 5.681], [3.403, 4.375, 12.573], [2.732, 6.909, 7.378], [10.383, 6.941, 13.668], [0.962, 0.732, 5.497], [2.36, 0.166, 9.692], [4.394, 1.093, 11.037], [2.385, 8.534, 12.726], [9.45, 2.54, 5.745], [2.49, 1.681, 7.234], [8.68, 7.671, 11.479], [7.912, 9.303, 6.022], [7.09, 7.731, 11.021], [6.701, 8.929, 9.96], [9.066, 6.73, 6.736], [8.916, 7.345, 13.079], [4.341, 6.862, 7.032], [4.889, 5.607, 6.127], [4.387, 0.423, 12.53], [9.337, 5.275, 6.054], [9.694, 3.776, 9.372], [5.992, 0.14, 12.579], [0.046, 7.358, 7.066], [2.678, 5.403, 10.255], [9.104, 4.541, 10.639], [7.828, 9.237, 7.656], [10.047, 9.068, 22.624], [5.529, 4.838, 14.006], [3.632, 1.603, 13.364], [0.66, 0.318, 22.344], [7.378, 7.318, 23.715], [6.227, 2.068, 24.154], [4.788, 2.066, 22.634], [3.419, 9.06, 24.096], [9.792, 9.017, 20.347], [0.975, 5.569, 24.16], [2.436, 6.119, 15.343], [6.228, 5.572, 24.154], [0.728, 8.543, 16.617], [9.79, 1.99, 20.443], [7.379, 3.819, 23.72], [3.418, 5.563, 24.108], [4.518, 9.109, 20.522], [0.66, 3.817, 22.347], [10.044, 2.069, 22.627], [3.101, 7.3, 20.048], [3.382, 0.317, 22.149], [5.908, 3.816, 22.338], [3.419, 2.059, 24.113], [1.605, 7.298, 18.65], [10.046, 5.569, 22.623], [4.522, 2.052, 20.458], [0.975, 2.066, 24.164], [9.828, 3.818, 18.649], [6.999, 3.855, 18.481], [6.98, 0.227, 18.543], [8.101, 6.309, 16.067], [5.856, 2.046, 18.681], [0.504, 5.586, 18.821], [5.887, 2.396, 14.124], [0.648, 9.13, 18.721], [5.909, 7.315, 22.329], [4.79, 5.564, 22.634], [3.385, 7.304, 22.148], [8.666, 2.072, 24.092], [8.335, 7.31, 20.11], [0.345, 5.67, 16.65], [4.515, 5.534, 20.477], [2.127, 7.314, 23.733], [2.126, 3.813, 23.74], [8.635, 3.818, 22.135], [4.5, 0.259, 18.526], [5.706, 5.48, 18.766], [8.635, 0.322, 22.135], [7.376, 0.319, 23.717], [9.764, 5.677, 20.476], [3.138, 0.375, 19.981], [8.666, 9.069, 24.085], [3.193, 3.815, 20.027], [1.98, 2.179, 20.064], [8.4, 0.299, 19.975], [3.383, 3.806, 22.156], [0.976, 9.066, 24.161], [4.792, 9.065, 22.626], [6.07, 1.924, 16.652], [2.128, 0.314, 23.735], [7.019, 7.39, 18.254], [0.663, 7.319, 22.339], [8.347, 3.814, 20.005], [6.228, 9.068, 24.147], [8.667, 5.572, 24.087], [2.038, 9.121, 20.228], [8.637, 7.316, 22.132], [7.283, 2.056, 20.198], [7.207, 5.637, 20.207], [5.906, 0.318, 22.332], [0.475, 2.032, 18.707], [5.727, 9.12, 18.917], [1.79, 8.667, 14.205], [6.556, 9.308, 13.959], [9.057, 2.958, 12.931], [1.333, 4.058, 16.158], [5.494, 5.59, 16.659], [4.507, 3.792, 18.536], [7.09, 2.488, 11.513], [9.784, 4.571, 12.922], [7.21, 8.996, 20.324], [9.753, 0.372, 18.402], [9.941, 0.134, 15.528], [3.104, 3.486, 15.451], [5.268, 10.36, 15.032], [6.382, 6.021, 15.204], [0.542, 2.425, 16.544], [8.418, 8.668, 13.871], [0.292, 4.243, 14.48], [1.042, 7.216, 15.338], [4.534, 7.354, 18.637], [4.191, 3.388, 13.992], [8.401, 8.94, 16.589], [1.827, 4.059, 18.075], [1.989, 5.46, 20.248], [3.694, 9.477, 12.594], [1.731, 0.323, 18.404]]}, "run_times": ["melt and quench of 2 cells with the learned potential PET-MAD, 64 runs (169 atoms): 2,236 to 5,344 s each on 4 vCPUs (AMD EPYC, Intel Xeon).", "r²SCAN relaxation, 127 runs (169 atoms): 127 to 1,087 s each on 16 vCPUs (AMD EPYC, Intel Xeon).", "HSE06 single point, 4 runs (169 atoms): 777 to 958 s each on 16 vCPUs (Intel Xeon)."]}